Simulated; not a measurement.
{"formula": "EuFeTeO6", "space_group": "P-31c", "property": "magnetic ground state among collinear orders", "method": {"name": "r²SCAN+U (U = 2.5 eV on Fe)", "program": "dft", "known_error": "On oxides and halides with a U in our tests, it told rightly whether a magnet has a net moment or is an antiferromagnet in 158 of 184, missed measured ordered moments by 0.3 μB on average, and gave an order to 10 of 11 that really have none. Its competing phases and elements may have used any of our builds. Put on one zero, their energies agreed within 0.13 meV per atom in nine of ten, but about one magnetic run in fifty ended in another state."}, "notes": ["The moments are spins alone, and a site's is that within a sphere whose radius is about 0.4 of its atom's shortest bond.", "The values with spin–orbit coupling rest on a further run, with no atom moved and the spins started along c. All the others leave it out.", "r²SCAN puts Eu's filled 4f levels too high, which narrows the gap of a compound of divalent Eu or closes it, and its volume can be 5% too small. It also binds trivalent Eu too weakly, by about 0.6 eV for each Eu atom beyond its usual error, in our test against measurement.", "Beside the open 4f shell of trivalent Ce, Eu or Yb, the gap in r²SCAN+U usually opens at the 4f levels, and was 4 to 8 times too narrow in our tests on five oxides."], "caution": "Some of these results are doubtful; see the notes after them.", "structure": {"cell": {"a": 5.182, "c": 10.003}, "sites": [["Eu", "2b", 0, 0, 0], ["Fe", "2c", "1/3", "2/3", 0.25], ["Te", "2d", "2/3", "1/3", 0.25], ["O", "12i", 0.0134, 0.3725, 0.6421]], "relaxed_in": "r²SCAN+U (U = 2.5 eV on Fe)", "starting_structure": "a guess, made by putting other elements into another crystal's structure, and relaxing or resizing it with learned potentials"}, "values": {"magnetic_order": "ferromagnetic", "kind_of_order_is_decided_in_this_method": true, "net_moment_μB_per_formula_unit": 11.0, "magnetisation_T": 1.1, "site_moments_μB": {"Eu": 6.04, "Fe": 3.99, "O": 0.07}, "with_spin_orbit": {"sizes_of_spin_moments_μB": {"Eu": 6.0, "Fe": 3.99}, "net_spin_moment_μB_per_formula_unit": 10.98}, "without_it_on_the_same_k_points": {"sizes_of_spin_moments_μB": {"Eu": 6.04, "Fe": 3.99}, "net_spin_moment_μB_per_formula_unit": 11.0}, "list_of_orders_from_another_structure_or_filling": [{"order": "parallel spins", "energy_meV_per_magnetic_atom": 0}, {"order": "spins opposed in none of the Fe–Fe pairs at 5.15 Å, all at 5.20 Å, all at 5.80 Å and none of the Eu–Fe pairs at 3.87 Å", "energy_meV_per_magnetic_atom": 5.2}, {"order": "spins opposed in all of the Fe–Fe pairs at 5.15 Å, half at 5.20 Å, half at 5.80 Å and all of the Eu–Fe pairs at 3.87 Å", "energy_meV_per_magnetic_atom": 10.7}, {"order": "Eu opposed to Fe (spins opposed in none of the Fe–Fe pairs at 5.15 Å, none at 5.20 Å, none at 5.80 Å and all of the Eu–Fe pairs at 3.87 Å)", "energy_meV_per_magnetic_atom": 30}]}, "ground_state": {"method": "r²SCAN+U", "program": "dft", "energy_above_hull_meV_per_atom": 0}, "notes_on_the_results": {"notes": ["By their coarse meshes of k-points, the list's energies can be several meV off.", "The runs in the list of orders had another structure, spin state or filling of the orbitals than the ground state, so their energies don't measure the coupling of its spins.", "Its Eu has a moment of about 6 μB, which marks it as trivalent, or nearly so. The real trivalent ion has no moment in its ground state, since its orbital moment, which is left out here, cancels its spin. r²SCAN+U also puts its one empty majority-spin 4f level at or just above the Fermi level, which closes any real gap or makes it far too narrow.", "This is the lowest state found from 18 collinear starts. The list's distances and energies, per Eu or Fe atom, are from rougher runs with fewer k-points, on one structure close to the final one. With the two compared states relaxed and with the full k-points, the best other state (spins opposed in all of the Fe–Fe pairs at 5.15 Å, half at 5.20 Å, half at 5.80 Å and half of Eu–Fe at 3.87 Å) lies 4.6 meV per Eu or Fe atom higher. The list leaves out further states, from +12.3 up.", "Parallel spins gain 71 meV per Eu or Fe atom on leaving the crystal's symmetry, under which the electrons share a degenerate level's orbitals equally. That comes from filling some of those orbitals rather than others, together with the distortion, and mostly from the filling if the atoms hardly move.", "A distortion to a lower symmetry strains the crystal by up to 0.9% and shifts atoms by up to 0.02 Å, which is averaged out in the structure that is given.", "The electrons with a U may settle in several states, and this is the lowest that a search found in this cell."]}}